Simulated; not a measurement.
{"formula": "Mn2Ge", "space_group": "Pnma", "property": "relaxed structure and formation energy", "method": {"name": "r²SCAN", "program": "dft", "known_error": "On magnetic metals in our tests, it missed measured formation enthalpies by 0.08 eV per atom and volumes by 2% on average. Its competing phases and elements may have used any of our builds. Put on one zero, their energies agreed within 0.13 meV per atom in nine of ten, but about one magnetic run in fifty ended in another state."}, "notes": ["A learned potential took the relaxation's first steps, and DFT finished it. No distortion of lower symmetry was looked for, except any that an order of spins or orbitals brings, so the crystal may be unstable against one.", "The hull is built from a list of measured and predicted phases of these elements, in the same method. Most of those were relaxed by a learned potential and then loosely by DFT, which in a few left the potential's cell as it was.", "In our tests the cohesive energies of 22 transition metals missed by 0.4 eV per atom on average, and a compound carries its elements' errors in proportion.", "The states at the Fermi level are averaged over about 0.1 eV.", "A label such as Mn1 counts that element's sites, in the structure's order.", "The formation energy is relative to antiferromagnetic δ-Mn (lower in r²SCAN than its usual form) and diamond Ge.", "r²SCAN can give a metal moments that are too large, or that the real one lacks, and can choose the wrong order.", "r²SCAN's large moments on Mn made several metals' volumes over 5% too large in our tests."], "structure": {"cell": {"a": 6.089, "b": 3.828, "c": 7.711}, "sites": [["Mn", "4c", 0.047, 0.25, 0.1912], ["Mn", "4c", 0.1469, 0.25, 0.5591], ["Ge", "4c", 0.238, 0.25, 0.8751]], "relaxed_in": "r²SCAN", "before_relaxation": {"source": "a calculated one from the Open Quantum Materials Database", "space_group": "Pnma", "cell": {"a": 5.163, "b": 3.829, "c": 7.584}, "sites": [["Mn", "4c", 0.0794, 0.25, 0.2315], ["Mn", "4c", 0.1607, 0.25, 0.569], ["Ge", "4c", 0.1809, 0.25, 0.8935]]}}, "values": {"formation_energy_eV_per_atom": -0.168, "energy_above_hull_meV_per_atom": 13, "cohesive_energy_eV_per_atom": 3.61, "band_gap_eV": 0.0, "states_at_fermi_level_per_eV_per_atom": 0.61, "unenhanced_sommerfeld_coefficient_mJ_per_K2_per_mol_of_atoms": 1.44, "density_g_per_cm3": 6.74, "volume_Å3_per_atom": 14.98, "magnetic_order": "antiferromagnetic", "kind_of_order_is_decided_in_this_method": true, "net_moment_μB_per_formula_unit": 0.0, "dimensions_of_bonding": 3, "is_polar": false, "nearest_neighbours_Å": {"Mn–Ge": 2.48}, "neighbours": {"Mn1": "5 Ge (2 at 2.63, 1 at 2.70 and 2 at 2.72 Å) and 8 Mn at 2.86 to 3.18 Å", "Mn2": "4 Ge (2 at 2.48, 1 at 2.50 and 1 at 2.54 Å) and 8 Mn at 2.77 to 3.11 Å [distorted cuboctahedron]", "Ge": "9 Mn at 2.48 to 2.72 Å"}, "shortest_distances_of_other_pairs_Å": {"Ge–Ge": 3.6}, "lowest_mixture_of_other_formulas": [{"formula": "Mn5Ge3", "space_group": "P6_3/mcm", "share_of_atoms": 0.533, "formation_energy_eV_per_atom": -0.193, "structure_is_from": "the Materials Project"}, {"formula": "Mn5Ge2", "space_group": "Ibam", "share_of_atoms": 0.467, "formation_energy_eV_per_atom": -0.169, "structure_is_from": "the Materials Project"}], "energy_above_that_mixture_meV_per_atom": 13}, "notes_on_the_results": {"notes": ["Another structure of this formula, one from the Materials Project in space group P6_3/mmc, lies 29 meV per atom above the crystal."]}, "run_times": {"relaxation_and_ground_state": ["The learned potential PET-OMat, first guess at the structure, which DFT may not use (12 atoms): 8 s on 4 vCPUs (AMD EPYC).", "r²SCAN single point, 24 runs (12 atoms, spin-polarised): from 12 s (180 k-points, light settings) to 32 s (200 k-points, light settings) on 4 vCPUs (AMD EPYC), summing to 9.4 min.", "r²SCAN single point, 51 runs (spin-polarised): from 7 s (12 atoms, 180 k-points, light settings) to 23 s (12 atoms, 500 k-points) on 16 vCPUs (AMD EPYC), summing to 11 min.", "r²SCAN relaxation, 12 runs (spin-polarised): from 18 s (12 atoms, 224 k-points, 4 steps) to 68 s (24 atoms, 128 k-points, 10 steps) on 16 vCPUs (AMD EPYC), summing to 7.2 min.", "r²SCAN single point with band energies (12 atoms, 500 k-points, bands at 362 k-points, spin-polarised): 39 s on 16 vCPUs (AMD EPYC).", "Together these used 5.7 vCPU-hours."]}}